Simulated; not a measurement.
{"formula": "SrZn", "space_group": "P6_3/mmc", "property": "magnetic ground state among collinear orders", "method": {"name": "r²SCAN+rVV10", "program": "dft", "known_error": "On metals with no moment on V to Ni or in an f shell in our tests, it told rightly whether a magnet has a net moment or is an antiferromagnet in 4 of 7, gave moments to 7 of 18 that have no magnetic order, and made weak magnets' moments several times too large. Its competing phases and elements may have used any of our builds. Put on one zero, their energies agreed within 0.13 meV per atom in nine of ten, but about one magnetic run in fifty ended in another state."}, "notes": ["The moments are spins alone, and a site's is that within a sphere whose radius is about 0.4 of its atom's shortest bond.", "A label such as Zn1 counts that element's sites, in the structure's order."], "caution": "Some of these results are doubtful; see the notes after them.", "structure": {"cell": {"a": 4.465, "c": 15.744}, "sites": [["Sr", "4f", "1/3", "2/3", 0.6199], ["Zn", "2b", 0, 0, 0.25], ["Zn", "2c", "1/3", "2/3", 0.25]], "relaxed_in": "r²SCAN+rVV10", "starting_structure": "a calculated one from the Alexandria database"}, "values": {"magnetic_order": "ferromagnetic", "kind_of_order_is_decided_in_this_method": false, "net_moment_μB_per_formula_unit": 0.06, "magnetisation_T": 0.011, "site_moments_μB": {"Zn1": 0.03}, "spin_polarisation_at_fermi_level_percent": -1, "list_of_orders": [{"order": "parallel spins", "energy_meV_per_magnetic_atom": -19.0}, {"order": "no moments", "energy_meV_per_magnetic_atom": 0}]}, "ground_state": {"method": "r²SCAN+rVV10", "program": "dft", "energy_above_hull_meV_per_atom": 0}, "notes_on_the_results": {"notes": ["By their coarse meshes of k-points, the list's energies can be several meV off.", "The polarisation is averaged over about 0.1 eV, and is negative since it favours the minority spin.", "The magnetic order is undecided, since no order with opposed spins was tried. The values are for parallel spins. DFT often gives a metal weak moments that the real one lacks, so this one's may not be real.", "This is the lowest state found from two collinear starts. The list's distances and energies, per Zn, are from rougher runs with fewer k-points, on the structure relaxed from parallel spins. With the two compared states relaxed and with the full k-points, the best other state lies 16.8 meV per Zn higher."]}}